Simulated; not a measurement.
{"series": "A free film of rutile (P4₂/mnm) GeO2 with (101) faces, 6 layers of cations thick, bare", "what_changes": "the strain", "about": "These values are gathered from the members' own records, and the series may have further members that aren't given here. A pair of members is compared in the methods that have both. The methods disagree on it if two put it in opposite orders, each by more than any stated margin, and it's otherwise too close to tell if one is within that margin. Signs are counted likewise. A percentage is null where the mean size is within the margin. Agreement between methods doesn't show that they're right.", "quantities": [{"quantity": "the mean surface energy of its two faces, in J/m²", "methods_and_checks": ["Single points, in VASP unless another code is named, on r²SCAN+rVV10 structures that the learned potential PET-MAD searched, at 0 K with static nuclei. One-shot HSE06 is HSE06's energy and levels on r²SCAN+rVV10's orbitals, without self-consistency. r²SCAN+rVV10's bare surface energies, as means over Wulff shapes, against 17 measured on oxides, nearly all by calorimetry on powders: 28% off on average (our mark is 25%), and 7 are too large in size; the changes between them are 79% off (mark 50%), and 37 of 49 go the right way. This missed our marks. The measurements disagree too: monoclinic ZrO2 has 3.45 J/m² by its heat of solution (Radha et al., 2009), and 1.93 by that of adsorbing water (Drazin and Castro, 2015). r²SCAN+rVV10's shifts of the outer atoms, against 18 from diffraction on TiO2, Al2O3, MgO and ZnO: 64% off on average (our mark is 40%), and 12 are too large in size; 16 of 18 have the right sign. This missed our marks. A search with twice the effort, from another seed, found a lower form, by over 0.02 J/m², in 0 of 40 bare films that keep their phase. The largest gain was 0.00 J/m², or 0% of their mean surface energy. The records give the forms so found, but a film with no such start may have missed as much."], "members": [{"member": "at -2% biaxial strain", "r²SCAN+rVV10": 1.992, "r²SCAN": 1.72, "PBEsol": 1.545, "LDA": 1.879, "one-shot HSE06": 1.602}, {"member": "at its crystal's own lattice", "r²SCAN+rVV10": 2.064, "r²SCAN": 1.791, "PBEsol": 1.607, "LDA": 1.944, "one-shot HSE06": 1.602}, {"member": "at +2% biaxial strain", "r²SCAN+rVV10": 1.875, "r²SCAN": 1.603, "PBEsol": 1.392, "LDA": 1.704, "one-shot HSE06": 1.401}, {"member": "with its lattice free", "r²SCAN+rVV10": 2.031, "r²SCAN": 1.789, "PBEsol": 1.626, "LDA": 1.881, "one-shot HSE06": 1.647}], "agreement": {"margin": 0.02, "all methods": {"on_each_member's_sign": {"agree": 4, "disagree": 0}, "on_each_pair's_order": {"agree": 3, "disagree": 1, "too_close_to_tell": 2}}, "r²SCAN against r²SCAN+rVV10": {"on_each_member's_sign": {"agree": 4, "disagree": 0}, "on_each_pair's_order": {"agree": 5, "disagree": 0, "too_close_to_tell": 1}, "mean_difference": -0.265, "mean_absolute_difference_as_percent_of_the_mean_size": 13.3, "mean_absolute_difference_in_changes_between_members_as_percent_of_their_mean_size": 15.3}, "PBEsol against r²SCAN+rVV10": {"on_each_member's_sign": {"agree": 4, "disagree": 0}, "on_each_pair's_order": {"agree": 5, "disagree": 0, "too_close_to_tell": 1}, "mean_difference": -0.448, "mean_absolute_difference_as_percent_of_the_mean_size": 22.5, "mean_absolute_difference_in_changes_between_members_as_percent_of_their_mean_size": 40.3}, "LDA against r²SCAN+rVV10": {"on_each_member's_sign": {"agree": 4, "disagree": 0}, "on_each_pair's_order": {"agree": 5, "disagree": 0, "too_close_to_tell": 1}, "mean_difference": -0.139, "mean_absolute_difference_as_percent_of_the_mean_size": 7.0, "mean_absolute_difference_in_changes_between_members_as_percent_of_their_mean_size": 33.7}, "one-shot HSE06 against r²SCAN+rVV10": {"on_each_member's_sign": {"agree": 4, "disagree": 0}, "on_each_pair's_order": {"agree": 4, "disagree": 1, "too_close_to_tell": 1}, "mean_difference": -0.427, "mean_absolute_difference_as_percent_of_the_mean_size": 21.5, "mean_absolute_difference_in_changes_between_members_as_percent_of_their_mean_size": 56.4}}}, {"quantity": "the film's energy over the compound's usual crystal, in meV per cation", "methods_and_checks": ["Single points, in VASP unless another code is named, on r²SCAN+rVV10 structures that the learned potential PET-MAD searched, at 0 K with static nuclei. One-shot HSE06 is HSE06's energy and levels on r²SCAN+rVV10's orbitals, without self-consistency. r²SCAN+rVV10's bare surface energies, as means over Wulff shapes, against 17 measured on oxides, nearly all by calorimetry on powders: 28% off on average (our mark is 25%), and 7 are too large in size; the changes between them are 79% off (mark 50%), and 37 of 49 go the right way. This missed our marks. The measurements disagree too: monoclinic ZrO2 has 3.45 J/m² by its heat of solution (Radha et al., 2009), and 1.93 by that of adsorbing water (Drazin and Castro, 2015). r²SCAN+rVV10's shifts of the outer atoms, against 18 from diffraction on TiO2, Al2O3, MgO and ZnO: 64% off on average (our mark is 40%), and 12 are too large in size; 16 of 18 have the right sign. This missed our marks. A search with twice the effort, from another seed, found a lower form, by over 0.02 J/m², in 0 of 40 bare films that keep their phase. The largest gain was 0.00 J/m², or 0% of their mean surface energy. The records give the forms so found, but a film with no such start may have missed as much."], "members": [{"member": "at -2% biaxial strain", "r²SCAN+rVV10": 494.6, "r²SCAN": 440.3, "PBEsol": 402.4, "LDA": 451.6, "one-shot HSE06": 403.2}, {"member": "at its crystal's own lattice", "r²SCAN+rVV10": 497.4, "r²SCAN": 431.6, "PBEsol": 387.3, "LDA": 468.4, "one-shot HSE06": 386.0}, {"member": "at +2% biaxial strain", "r²SCAN+rVV10": 499.4, "r²SCAN": 422.4, "PBEsol": 362.0, "LDA": 468.0, "one-shot HSE06": 379.3}, {"member": "with its lattice free", "r²SCAN+rVV10": 489.3, "r²SCAN": 431.1, "PBEsol": 391.7, "LDA": 453.3, "one-shot HSE06": 396.9}], "agreement": {"margin": 3.0, "all methods": {"on_each_member's_sign": {"agree": 4, "disagree": 0}, "on_each_pair's_order": {"agree": 0, "disagree": 4, "too_close_to_tell": 2}}, "r²SCAN against r²SCAN+rVV10": {"on_each_member's_sign": {"agree": 4, "disagree": 0}, "on_each_pair's_order": {"agree": 1, "disagree": 2, "too_close_to_tell": 3}, "mean_difference": -63.8, "mean_absolute_difference_as_percent_of_the_mean_size": 12.9, "mean_absolute_difference_in_changes_between_members_as_percent_of_their_mean_size": 228.7}, "PBEsol against r²SCAN+rVV10": {"on_each_member's_sign": {"agree": 4, "disagree": 0}, "on_each_pair's_order": {"agree": 1, "disagree": 3, "too_close_to_tell": 2}, "mean_difference": -109.0, "mean_absolute_difference_as_percent_of_the_mean_size": 22.1, "mean_absolute_difference_in_changes_between_members_as_percent_of_their_mean_size": 447.4}, "LDA against r²SCAN+rVV10": {"on_each_member's_sign": {"agree": 4, "disagree": 0}, "on_each_pair's_order": {"agree": 3, "disagree": 0, "too_close_to_tell": 3}, "mean_difference": -34.8, "mean_absolute_difference_as_percent_of_the_mean_size": 7.0, "mean_absolute_difference_in_changes_between_members_as_percent_of_their_mean_size": 140.8}, "one-shot HSE06 against r²SCAN+rVV10": {"on_each_member's_sign": {"agree": 4, "disagree": 0}, "on_each_pair's_order": {"agree": 1, "disagree": 3, "too_close_to_tell": 2}, "mean_difference": -104.0, "mean_absolute_difference_as_percent_of_the_mean_size": 21.0, "mean_absolute_difference_in_changes_between_members_as_percent_of_their_mean_size": 317.5}}}, {"quantity": "the film's gap, in eV", "methods_and_checks": ["Single points, in VASP unless another code is named, on r²SCAN+rVV10 structures that the learned potential PET-MAD searched, at 0 K with static nuclei. One-shot HSE06 is HSE06's energy and levels on r²SCAN+rVV10's orbitals, without self-consistency. The crystals' ionisation energies in HSE06, one-shot or self-consistent, against 9 from photoemission on oxides and GaN: 7% off on average (our mark is 10%), and 3 are too large in size; the changes between them are 71% off (mark 50%), and 24 of 27 go the right way. This missed our marks. A search with twice the effort, from another seed, found a lower form, by over 0.02 J/m², in 0 of 40 bare films that keep their phase. The largest gain was 0.00 J/m², or 0% of their mean surface energy. The records give the forms so found, but a film with no such start may have missed as much. One-shot gaps are wider than self-consistent ones by 10% in TiO2, 32% in CeO2, and within 5% of them in our other compounds that had both."], "members": [{"member": "at -2% biaxial strain", "r²SCAN+rVV10": 2.08, "one-shot HSE06": 3.28}, {"member": "at its crystal's own lattice", "r²SCAN+rVV10": 2.23, "one-shot HSE06": 3.45}, {"member": "at +2% biaxial strain", "r²SCAN+rVV10": 2.69, "one-shot HSE06": 3.88}, {"member": "with its lattice free", "r²SCAN+rVV10": 1.99, "one-shot HSE06": 3.18}], "agreement": {"margin": 0.05, "one-shot HSE06 against r²SCAN+rVV10": {"on_each_member's_sign": {"agree": 4, "disagree": 0}, "on_each_pair's_order": {"agree": 6, "disagree": 0}, "mean_difference": 1.2, "mean_absolute_difference_as_percent_of_the_mean_size": 53.4, "mean_absolute_difference_in_changes_between_members_as_percent_of_their_mean_size": 4.4}}}, {"quantity": "the crystal's ionisation energy through the film's faces, as their mean, in eV", "methods_and_checks": ["Single points, in VASP unless another code is named, on r²SCAN+rVV10 structures that the learned potential PET-MAD searched, at 0 K with static nuclei. One-shot HSE06 is HSE06's energy and levels on r²SCAN+rVV10's orbitals, without self-consistency. The crystals' ionisation energies in HSE06, one-shot or self-consistent, against 9 from photoemission on oxides and GaN: 7% off on average (our mark is 10%), and 3 are too large in size; the changes between them are 71% off (mark 50%), and 24 of 27 go the right way. This missed our marks. A search with twice the effort, from another seed, found a lower form, by over 0.02 J/m², in 0 of 40 bare films that keep their phase. The largest gain was 0.00 J/m², or 0% of their mean surface energy. The records give the forms so found, but a film with no such start may have missed as much. One-shot gaps are wider than self-consistent ones by 10% in TiO2, 32% in CeO2, and within 5% of them in our other compounds that had both."], "members": [{"member": "at -2% biaxial strain", "r²SCAN+rVV10": 8.06, "one-shot HSE06": 8.96}, {"member": "at its crystal's own lattice", "r²SCAN+rVV10": 7.75, "one-shot HSE06": 8.65}, {"member": "at +2% biaxial strain", "r²SCAN+rVV10": 8.63, "one-shot HSE06": 9.53}, {"member": "with its lattice free", "r²SCAN+rVV10": 7.98, "one-shot HSE06": 8.87}], "agreement": {"margin": 0.05, "one-shot HSE06 against r²SCAN+rVV10": {"on_each_member's_sign": {"agree": 4, "disagree": 0}, "on_each_pair's_order": {"agree": 6, "disagree": 0}, "mean_difference": 0.897, "mean_absolute_difference_as_percent_of_the_mean_size": 11.1, "mean_absolute_difference_in_changes_between_members_as_percent_of_their_mean_size": 1.1}}}, {"quantity": "the mean surface stress, in N/m", "methods_and_checks": ["Single points, in VASP unless another code is named, on r²SCAN+rVV10 structures that the learned potential PET-MAD searched, at 0 K with static nuclei. One-shot HSE06 is HSE06's energy and levels on r²SCAN+rVV10's orbitals, without self-consistency. It hasn't been checked against measurements. A search with twice the effort, from another seed, found a lower form, by over 0.02 J/m², in 0 of 40 bare films that keep their phase. The largest gain was 0.00 J/m², or 0% of their mean surface energy. The records give the forms so found, but a film with no such start may have missed as much."], "members": [{"member": "at -2% biaxial strain", "r²SCAN+rVV10": 4.43}, {"member": "at its crystal's own lattice", "r²SCAN+rVV10": 0.59}, {"member": "at +2% biaxial strain", "r²SCAN+rVV10": -3.43}]}]}